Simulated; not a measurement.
{"formula": "Mg2ZrO4", "space_group": "C2/m", "property": "refractive index and optical absorption", "method": {"name": "r²SCAN by independent particles, moved to HSE06's gap, without excitons, local fields, phonons or spin–orbit coupling", "program": "dft", "known_error": "In our tests on 54 crystals with direct gaps over 1.2 eV, it missed the refractive index measured below the gap by 3% on average, while Abbe numbers were about a quarter too high, and absorption near the edge was often only half the measured."}, "notes": ["The remaining notes are on the crystal's structure and ground state.", "The gap in r²SCAN is typically 20 to 30% too narrow, by our tests."], "values": {"refractive_index_at_long_wavelengths": 1.78, "electronic_permittivity": 3.17, "refractive_index_at_589_nm": 1.81, "refractive_index_at_589_nm_by_polarisation": {"at 24° from a": 1.73, "at 40° from c": 1.84, "along b": 1.85}, "birefringence_at_long_wavelengths": 0.116, "birefringence_at_589_nm": 0.125, "abbe_number": 43, "onset_of_direct_absorption_at_1_per_μm_eV": 6.07, "onset_above_band_gap_eV": 0.51, "onset_of_direct_absorption_at_10_per_μm_eV": 6.42, "direct_absorption_at_589_nm_per_μm": 0, "efficiency_of_an_ideal_solar_cell_0.5_μm_thick_by_direct_absorption_percent": 0.0}, "structure": {"cell": {"a": 10.951, "b": 3.334, "c": 5.15, "beta": 106.15}, "sites": [["Mg", "4i", 0.3546, 0, 0.4812], ["Zr", "2a", 0, 0, 0], ["O", "4i", 0.1634, 0, 0.3231], ["O", "4i", 0.4485, 0, 0.2081]], "relaxed_in": "r²SCAN", "starting_structure": "a calculated one from the Alexandria database"}, "ground_state": {"method": "r²SCAN", "program": "dft", "energy_above_hull_meV_per_atom": 97, "magnetic_order": "none"}, "notes_on_the_results": {"notes": ["Every transition is moved up by 1.08 eV, which makes the least direct gap 5.56 eV, as in HSE06. That is also its band gap.", "The transition across r²SCAN's least direct gap, at Γ, is weak: its Kane energy 2|p|²/m is 0.19 eV, as a mean over polarisations. The first transition at that point whose mean Kane energy is 1 eV or more lies 0.51 eV higher.", "Direct absorption that is under 1 per μm, but can still matter in a thick piece, begins at the least direct gap of 5.56 eV.", "Some polarisation reaches 1 per μm at 6.04 eV, and at 6.29 eV all of them do, a spread of 0.24 eV. The first polarisation lies along b and the last at 31° from c, 90° apart.", "Up to 13 eV, the mean ε₂, smoothed, has peaks of 4.4 at 7.3 eV, 4.1 at 9.4 eV and 4.0 at 11.9 eV.", "The onsets share the error of HSE06's gap. In our tests on crystals other than halides to which it gave 4 to 6 eV, HSE06 missed 14 measured band gaps by 0.4 eV on average, nearly always too narrow, and 28 edges of absorption by as much, either way."]}, "run_times": {"this_property": ["HSE06 single point with band energies (7 atoms, 72 k-points, bands at 5 k-points): 9 s on 16 vCPUs (Intel Xeon).", "r²SCAN single point with independent-particle optics, 2 runs (7 atoms, 200 k-points): 6 s (1 k-point for the optics, 18 empty bands) and 2.9 min (26 empty bands) on 4 vCPUs (AMD EPYC).", "Together these used 15 vCPU-minutes."]}}